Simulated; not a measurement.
{"formula": "YAlSe3", "space_group": "Pm", "property": "orbital make-up of the electronic states", "method": {"name": "r²SCAN+rVV10, with Löwdin's projections of the states", "program": "our DFT code", "known_error": "In our tests on 61 crystals, our DFT code and VASP agreed within 0.05 eV on a centre and 1 point on a share nine times in ten, but another choice of orbitals often changes a share by 10 to 60% of itself, and typically moves a centre by 0.1 eV, or by 0.3 for an early metal's d and 0.7 for a metal's p."}, "notes": ["Our DFT code projects the states on free atoms' orbitals, made orthogonal by Löwdin's method, and our own script averages over energy, so counts and shares are approximate.", "A shell's centre is the mean energy of the middle 80% of its filled states, over all its element's atoms, and its marks are the means around their 10% and 90% points. Its count includes its share of the bonds, so a formally empty shell has one too.", "Energies are from the valence-band top, and states are counted down to −17 eV. A shell may have gaps between its marks, so its centre is a mean and needn't be a level. Weight in a distant band can pull a mark far out, and the centre too.", "The shares of the highest filled and the lowest empty state are means over any states that are degenerate with them. Those within 0.3 eV can differ, since a flatter band nearby can outweigh that state.", "The rest of the states lies in shells that aren't named, such as most elements' outer s, or in no orbital, as between the atoms. Most metals' empty p shells aren't projected on, so their neighbours' counts and shares take in part of that weight.", "The d shell of Y is wide enough to take in part of the neighbours' states, so its weight in the filled states can be too high.", "These states are calculated without spin–orbit coupling, which would split Se 4p.", "The remaining notes are on the crystal's structure and ground state.", "The gap in r²SCAN+rVV10 is typically 20 to 30% too narrow, by our tests."], "values": {"filled_shells": {"Y 4d": {"electrons_per_atom": 1.8, "centre_eV": null, "lower_mark_eV": null, "upper_mark_eV": -0.8}, "Al 3p": {"electrons_per_atom": 1.7, "centre_eV": null, "lower_mark_eV": null, "upper_mark_eV": -1.8}, "Se 4p": {"electrons_per_atom": 4.6, "centre_eV": -1.98, "lower_mark_eV": -4.1, "upper_mark_eV": -0.6}}, "shares_within_0.3_eV_of_the_valence_band_top_percent": {"Se 4p": 93, "Y 4d": 4, "the rest": 3}, "shares_within_0.3_eV_of_the_conduction_band_bottom_percent": {"Y 4d": 73, "Se 4p": 15, "Al 3p": 2, "the rest": 11}, "shares_of_the_highest_filled_state_percent": {"Se 4p": 96, "Y 4d": 2, "the rest": 2}, "shares_of_the_lowest_empty_state_percent": {"Y 4d": 72, "Se 4p": 12, "Al 3p": 3, "the rest": 13}}, "structure": {"cell": {"a": 7.256, "b": 3.887, "c": 10.224, "beta": 105.87}, "sites": [["Y", "1a", 0, 0, 0], ["Y", "1a", 0.0009, 0, 0.3758], ["Al", "1b", 0.2121, 0.5, 0.6527], ["Al", "1b", 0.5685, 0.5, 0.0159], ["Se", "1a", 0.3619, 0, 0.5849], ["Se", "1a", 0.6326, 0, 0.1611], ["Se", "1b", 0.127, 0.5, 0.2147], ["Se", "1b", 0.2325, 0.5, 0.8936], ["Se", "1b", 0.7407, 0.5, 0.8547], ["Se", "1b", 0.8812, 0.5, 0.5307]], "relaxed_in": "r²SCAN+rVV10", "starting_structure": "a calculated one from the Alexandria database"}, "ground_state": {"method": "r²SCAN+rVV10", "program": "our DFT code", "energy_above_hull_meV_per_atom": 25, "magnetic_order": "none"}, "notes_on_the_results": {"notes": ["Part of Y 4d lies far down, among the s bands, which pull its lower mark down to −10.6 eV, and can pull its centre too, which comes out at −2.79 eV, so neither is given as a value.", "Part of Al 3p lies far down, among the s bands, which pull its lower mark down to −12.6 eV, and can pull its centre too, which comes out at −5.63 eV, so neither is given as a value."]}, "run_times": {"this_property": ["Our DFT code, r²SCAN+rVV10 single point with density of states (10 atoms, 84 k-points, 672-point k-mesh for the density of states): 44 s on 16 vCPUs (AMD EPYC)."]}}